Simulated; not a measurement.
{"formula": "HgCdSeS", "space_group": "R3m", "property": "second-order optical susceptibility", "method": {"name": "r²SCAN perturbation theory to third order, for the electrons at low frequency with the ions held, on the structure from r²SCAN+rVV10", "program": "The DFT code, with our own scripts for the figures over directions", "known_error": "The error of these figures isn't known, since our tests against measurement counted no such run."}, "notes": ["The response has local fields but no excitons, and keeps r²SCAN's own gap, which is about 0.2 eV on its k-mesh, though a mesh can miss the band edges.", "If spin–orbit coupling, which this response leaves out, makes the real gap narrower than r²SCAN's is without it, the electrons' response is probably larger, and if it closes or inverts the gap these values don't hold.", "The remaining notes are on the crystal's structure and ground state.", "The ground state's two gaps alone don't show whether spin–orbit coupling has inverted the bands."], "caution": "Some of these results are doubtful; see the notes after them.", "values": {"powder_d_pm_per_V": null, "largest_d_with_pump_and_harmonic_polarised_alike_pm_per_V": null}, "structure": {"cell": {"a": 4.239, "c": 20.782}, "sites": [["Hg", "3a", 0, 0, 0], ["Cd", "3a", 0, 0, 0.4917], ["Se", "3a", 0, 0, 0.6192], ["S", "3a", 0, 0, 0.1227]], "relaxed_in": "r²SCAN+rVV10", "starting_structure": "a calculated one from the Alexandria database"}, "ground_state": {"method": "r²SCAN+rVV10", "program": "dft", "energy_above_hull_meV_per_atom": 37, "magnetic_order": "none"}, "notes_on_the_results": {"notes": ["This run failed a check, so its figures are only in these notes, as calculated, and aren't given as values. In r²SCAN+rVV10 the gap is only 0.17 eV, under our limit of 0.3 eV, below which a response of third order may be far off. In r²SCAN+rVV10 the least direct gap is only 0.17 eV, under our limit of 0.7 eV, below which a response of third order depends strongly on the gap, and may not be converged.", "d = χ⁽²⁾/2 in pm/V, with x along a and z along c: d₃₁ = +312, d₃₃ = +272, d₂₂ = −198, and symmetry gives the rest.", "Kurtz and Perry's root mean square over orientations, as for a powder, is 383 pm/V. With the pump and its harmonic polarised alike, d reaches 520 pm/V, at θ = 55° from z and φ = 30° from x.", "The electrons' refractive index at low frequency is 3.162 for light polarised across c and 2.855 along it. Miller's ratio, the powder's d over the cube of the mean susceptibility of 8.38, is 0.650 pm/V. The run bounds its own numerical error at 0.86 pm/V in an entry of d.", "The remaining notes are on the crystal's structure and ground state.", "In r²SCAN+rVV10, a gap as narrow as this crystal's is often half the real one, or less."]}, "run_times": {"this_property": ["r²SCAN DFPT Raman tensors and χ⁽²⁾ with their ground state (4 atoms, 6×6×6 k-mesh, 18×18×18 k-mesh for the density and further k-points of its own for the field's response): 4.6 min on 16 vCPUs (AMD EPYC)."]}}